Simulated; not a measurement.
{"formula": "Fr2LiYbCl6", "space_group": "Fm-3m", "property": "Bader charges", "method": {"name": "r²SCAN+rVV10, with Bader's analysis of the density", "program": "our DFT code", "known_error": "In our tests on over 100 crystals, our DFT code's and VASP's mean charges of an element differed by 0.01 e in the median, and by about 0.3 e at most, in perchlorates, where our DFT code's match a calculation with all the electrons."}, "notes": ["A Bader charge is not an oxidation state: in a salt it's usually smaller, and in an alloy it also counts how the atoms share the space.", "Our own script averages the atoms' charges, and gives any maximum of the density on a bond between two like atoms of a non-metal or metalloid to those atoms.", "The values leave out spin–orbit coupling.", "The remaining notes are on the crystal's structure and ground state.", "Nearly all the compounds of Fr from which the hull is built are copies of like elements' compounds, so a missing competing phase is likelier than usual.", "r²SCAN binds trivalent Yb too weakly, by about 0.6 eV for each Yb atom beyond its usual error, and divalent YbCl₂ by 0.4, in our tests against measurement. It also puts Yb's filled 4f levels too high, which narrows the gap of a compound of divalent Yb or closes it.", "Beside the open 4f shell of trivalent Ce, Eu or Yb, the gap in r²SCAN+rVV10 usually opens at the 4f levels, and was 4 to 8 times too narrow in our tests on five oxides.", "r²SCAN+rVV10 can choose the wrong magnetic order, or give one to a crystal that really has none."], "caution": "The crystal's structure or ground state is in some doubt; see the notes after the results.", "values": {"mean_charges_e": {"Fr": 0.88, "Li": 0.92, "Yb": 2.06, "Cl": -0.79}, "mean_basin_volumes_Å3": {"Fr": 39.0, "Li": 3.9, "Yb": 13.6, "Cl": 31.1}}, "structure": {"cell": {"a": 10.408}, "sites": [["Fr", "8c", 0.25, 0.25, 0.25], ["Li", "4a", 0, 0, 0], ["Yb", "4b", 0.5, 0.5, 0.5], ["Cl", "24e", 0.2505, 0, 0]], "relaxed_in": "r²SCAN+rVV10", "starting_structure": "a guess, made by putting other elements into another crystal's structure, with its cell estimated from like compounds, by learned potentials and a fit to DFT's volumes"}, "ground_state": {"method": "r²SCAN+rVV10", "program": "our DFT code", "energy_above_hull_meV_per_atom": 0, "magnetic_order": "ferromagnetic", "kind_of_order_is_decided_in_this_method": false}, "notes_on_the_results": {"notes": ["The remaining notes are on the crystal's structure and ground state.", "The magnetic order is undecided, since the states that were compared may fill their orbitals differently.", "A distortion to a lower symmetry strains the crystal by up to 0.5%, which is averaged out in the structure that is given."]}, "run_times": {"this_property": ["Our DFT code, r²SCAN+rVV10 single point with Bader charges (10 atoms, 5×5×5 k-mesh, spin-polarised): 52 s on 4 vCPUs (AMD EPYC)."]}}